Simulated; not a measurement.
{"formula": "Ti2Ir9Zn", "space_group": "P4/mmm", "property": "Mössbauer parameters", "of": {"nucleus": "193Ir"}, "method": {"name": "r²SCAN", "program": "dft", "known_error": "These runs use's own PAW data, which differ from the ground state's."}, "notes": ["Spin–orbit coupling is left out, which can move the gradients at and beside Ir. In our tests it moved some heavy elements' by next to nothing, and Bi's in Bi₂Se₃ by over half.", "Where the asymmetry is near 1, the signs and Vzz's axis say little."], "structure": {"cell": {"a": 3.851, "c": 11.512}, "sites": [["Ti", "2g", 0, 0, 0.3297], ["Ir", "1c", 0.5, 0.5, 0], ["Ir", "2e", 0, 0.5, 0.5], ["Ir", "2h", 0.5, 0.5, 0.3344], ["Ir", "4i", 0, 0.5, 0.1676], ["Zn", "1a", 0, 0, 0]], "relaxed_in": "r²SCAN", "starting_structure": "a calculated one from the Alexandria database"}, "values": {"sites": {"Ir1": {"isomer_shift_mm_per_s": 0.05, "quadrupole_splitting_mm_per_s": -1.5, "Vzz_1e21_V_per_m2": -9.74, "asymmetry": 0, "Vzz_axis": "along c"}, "Ir2": {"isomer_shift_mm_per_s": 0.71, "quadrupole_splitting_mm_per_s": -0.79, "Vzz_1e21_V_per_m2": -5.03, "asymmetry": 0.34, "Vzz_axis": "at right angles to c"}, "Ir3": {"isomer_shift_mm_per_s": 0.77, "quadrupole_splitting_mm_per_s": -1.19, "Vzz_1e21_V_per_m2": -7.7, "asymmetry": 0, "Vzz_axis": "along c"}, "Ir4": {"isomer_shift_mm_per_s": 0.41, "quadrupole_splitting_mm_per_s": -1.25, "Vzz_1e21_V_per_m2": -7.12, "asymmetry": 0.96, "Vzz_axis": "at right angles to c"}}, "mean_isomer_shift_mm_per_s": 0.51}, "ground_state": {"method": "r²SCAN", "program": "dft", "energy_above_hull_meV_per_atom": 55, "magnetic_order": "none"}, "notes_on_the_results": {"notes": ["The parameters are for atoms at rest. Velocities are for the γ ray of 73 keV. The splitting has the sign of eQVzz, for the ground level's tabulated quadrupole moment Q of +751 mb (Stone, IAEA, INDC(NDS)-0833, 2021). A site's number counts its element's sites in the structure's order.", "By Löwdin's projections in the DFT code, Ir1's d orbitals hold 8.03 electrons, and dxy + dx²−y² − (dxz + dyz)/2 − dz² is +0.07, with z along the axis of Vzz; Ir3's d orbitals hold 7.91 electrons, and dxy + dx²−y² − (dxz + dyz)/2 − dz² is +0.09, with z along the axis of Vzz; Ir4's d orbitals hold 7.98 electrons, and dxy + dx²−y² − (dxz + dyz)/2 − dz² is +0.12, with z along the axis of Vzz. These counts move charge from anions to cations, so they compare only between sites with like neighbours, and to about 0.03 electron. A positive imbalance makes Vzz more positive, but uneven p orbitals, which aren't counted, often outweigh it.", "The isomer shift is against Ir metal, from the density at the nucleus by a straight line that is fitted to the measured shifts of 7 sites. So few sites make the known error itself unsure, and five of them are complex ions, which we calculated in salts of our own choice."]}, "run_times": {"this_property": ["r²SCAN single point with electric field gradients (12 atoms, 1,152 k-points): 49 s on 4 vCPUs (Intel Xeon).", "r²SCAN single point with electric field gradients on a coarser k-mesh as a check (12 atoms, 486 k-points): 91 s on 4 vCPUs (Intel Xeon).", "r²SCAN single point (12 atoms, 486 k-points): 51 s on 4 vCPUs (Intel Xeon).", "Together these used 13 vCPU-minutes."]}}